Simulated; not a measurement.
{"formula": "Cd4ZnS5", "space_group": "R3m", "property": "vacancy", "of": {"defect": "Zn vacancy", "charge": 0}, "method": {"name": "r²SCAN supercell, relaxed in a fixed cell", "program": "dft", "known_error": "In 25 pure metals the vacancy's energy was 0.3 eV from the measured one on average and up to 1.1 eV off, and five vacancies other than O's in compounds with a gap were 0.2 to 1.1 eV too low; no alloy or metallic compound was checked, and of magnetic compounds only two oxides, whose O vacancies were 0.3 and 0.9 eV too high."}, "notes": ["It is in a supercell of 70 atoms that repeats every 10.8 Å.", "In the compound the chemical potential of Zn is at most its element's, and wherever it is lower, the vacancy costs less by as much.", "Only the neutral defect was calculated, though in a crystal with a gap a charged one may cost less.", "The remaining notes are on the crystal's structure and ground state.", "The gap in r²SCAN is typically 20 to 30% too narrow, by our tests."], "caution": "Some of these results are doubtful; see the notes after them.", "values": {"formation_energy_with_its_atom_put_in_its_element_eV": 3.98, "element_as": "hcp Zn (space group P6_3/mmc)", "change_of_net_moment_muB": 0.0}, "structure": {"cell": {"a": 4.078, "c": 50.371}, "sites": [["Cd", "3a", 0, 0, 0], ["Cd", "3a", 0, 0, 0.1963], ["Cd", "3a", 0, 0, 0.4019], ["Cd", "3a", 0, 0, 0.5981], ["Zn", "3a", 0, 0, 0.7988], ["S", "3a", 0, 0, 0.0503], ["S", "3a", 0, 0, 0.2465], ["S", "3a", 0, 0, 0.4524], ["S", "3a", 0, 0, 0.6484], ["S", "3a", 0, 0, 0.8449]], "relaxed_in": "r²SCAN", "starting_structure": "a calculated one from the Alexandria database"}, "ground_state": {"method": "r²SCAN", "program": "dft", "energy_above_hull_meV_per_atom": 24, "magnetic_order": "none"}, "notes_on_the_results": {"notes": ["With no atom moved, it would take 4.84 eV in a run without spin, and perhaps far less with spin.", "Relaxing moves the nearest atoms: 4 S by between 0.44 Å inwards and 0.07 Å outwards. That counts only the distance from the site, and the whole move is up to 1.06 Å. The distances that shorten by 0.4 Å or more, to under 3.6 Å, are 1 S–S from 4.08 to 2.11 Å, 2 Cd–Zn from 4.00 to 3.44 Å, 1 Zn–Zn from 4.08 to 3.39 Å and 1 Zn–Zn from 4.08 to 3.55 Å. Further out, 2 Zn move by 0.8 Å.", "The crystal's gap in r²SCAN is 1.62 eV, and the vacancy leaves no level deep in it, and no free electrons or holes.", "A learned potential (PET-OMat) gave DFT its first guess, and found no other low minimum by pushing the atoms around this vacancy. Two further starting structures for DFT had a new bond between two of the vacancy's anions. One of those gave the lowest form. Also relaxed: the same site from a starting structure with bonded anions, 0.14 eV higher (its largest move is S's 1.51 Å and its shortest new contact is S–S at 2.12 Å); the same site from its first guess, 0.42 eV higher (its largest move is S's 0.29 Å)."]}, "run_times": {"this_property": ["The learned potential PET-OMat, relaxations of a supercell with a vacancy (69 atoms, 1 defect position): 29 s on 16 vCPUs (AMD EPYC).", "r²SCAN relaxation in a fixed cell, 5 runs (4 k-points): from 31 s (69 atoms, 5 steps) to 59 s (69 atoms, spin-polarised, 4 steps) on 16 vCPUs (AMD EPYC), summing to 3.6 min.", "r²SCAN single point, 10 runs (69 atoms): from 19 s (4 k-points) to 45 s (4 k-points, spin-polarised) on 16 vCPUs (AMD EPYC), summing to 5.6 min.", "r²SCAN single point, 2 runs (10 atoms): 13 s (28 k-points) and 28 s (84 k-points) on 4 vCPUs (AMD EPYC).", "Together these used 2.6 vCPU-hours.", "Its runs, timed or not, include those on the perfect crystal, but not any shared ones behind its element's energy."]}}